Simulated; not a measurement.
{"material": "amorphous C₈₆Si₁₄ at 2.275 g/cm³", "family": "covalent amorphous films", "design": {"base": "C", "second": "Si", "second_percent": 14, "third": null, "third_percent": 0, "fourth": null, "fourth_percent": 0, "packing": 74}, "nominal_atomic_percent": {"C": 86.0, "Si": 14.0}, "method": "One cell of this glass, which learned potentials quenched from the melt and DFT then relaxed. One cell's values scatter about the glass's. Springs hindered gas molecules from forming while it was hot, and where there is Si they also hinder any O from bonding to C or H. The density is an input. So fast a quench leaves far more dangling bonds than a real film has, and the composition may really crystallise or unmix. VASP then calculated the cells in r²SCAN+rVV10 at one k-point, without spin. A cell counts as relaxed if no force is over 0.15 eV/Å. A learned potential proposes how the ions follow a strain or a field, and directions in which it slides are pinned. That can leave one cell's modulus a fifth too high. The moduli are Voigt's averages, an upper bound. Neighbours are counted within 0.4 Å of the sum of their covalent radii but not across four-membered rings, and their means are over the atoms other than hydrogen. The mean bond length averages each kind of bond's median, and leaves out bonds to hydrogen. The formation energy is from the elements' crystals and molecules, whose runs had their own cutoff and k-meshes, with no correction. The electrons' responses are plain r²SCAN's. The spectrum is of independent electrons on a finer mesh, with the empty bands raised by HSE06's shift. The index is at 633 nm, from ε∞ in a finite field, with that spectrum's dispersion. A defect's absorption can pull a cell's index below √ε∞.", "check_against_measurements": {"summary": "Against measurements on deposited films, at their measured densities, this method's mean error, and its root-mean-square error in a change, were: Young's modulus 15% high and 31% (9 cases, and 4 with no value); index 31% high and 76% (10 cases, and 7 with no value); dielectric constant κ 4% low and 23% (13 cases, and 1 with no value). Over amorphous materials of all sorts, they were 1% high and 2% for 50 bond lengths, and 1% high and 13% for 53 coordination numbers. The index did no better than predicting no change. No formation energy or thermal conductivity was compared.", "properties": {"Young's modulus": {"bar": "missed, with an error in a change of 31%, against a bar of 22% and 143% for predicting no change", "least_change_taken_as_resolved": "37%"}, "dielectric constant κ": {"bar": "missed, with an error in a change of 23%, against a bar of 15% and 40% for predicting no change", "least_change_taken_as_resolved": "27%"}, "mean bond length": {"bar": "missed, with an error in a change of 2.7% among films, against a bar of 2% and 22% for predicting no change", "least_change_taken_as_resolved": "4%"}, "mean coordination number": {"bar": "missed, with an error in a change of 13% (15% among films), against a bar of 10% and 69% for predicting no change", "least_change_taken_as_resolved": "17%"}}, "failed": {"refractive index": "an error in a change of 76%, against a bar of 3.5% and 18% for predicting no change"}}, "atoms_in_the_cell": {"C": 86, "Si": 14}, "density_g_per_cm3": 2.275, "youngs_modulus_gpa": 203.579, "mean_coordination": 3.28, "mean_bond_length_angstrom": 1.589, "formation_energy_ev_per_atom": 0.526, "pressure_gpa": 1.392, "bulk_modulus_gpa": 127.449, "shear_modulus_gpa": 82.502, "hse06_gap_between_levels_at_gamma_ev": 0.387, "failures": ["It gave no response to a field. Its gap in r²SCAN is under 0.25 eV, which is too narrow for a finite field."], "structure_from_the_learned_potential": {"cubic_cell_side_angstrom": 10.135, "positions_angstrom": {"C": [[5.127, 5.796, 9.337], [9.408, 2.625, 9.98], [9.314, 8.532, 2.008], [3.245, 1.286, 7.895], [0.109, 5.89, 7.153], [5.403, 2.415, 0.737], [2.197, 0.276, 0.165], [3.177, 2.624, 1.98], [8.384, 9.815, 0.069], [2.495, 1.985, 3.017], [9.353, 3.766, 2.732], [10.127, 1.198, 9.92], [5.545, 4.614, 5.671], [1.549, 8.968, 2.193], [2.838, 5.214, 9.379], [0.612, 2.275, 4.607], [3.38, 4.44, 0.269], [4.879, 4.751, 0.287], [5.461, 1.098, 2.38], [8.052, 2.855, 9.728], [7.749, 0.649, 5.362], [7.212, 3.682, 7.563], [0.839, 1.577, 6.976], [5.885, 10.106, 10.123], [9.511, 4.957, 7.955], [1.385, 10.053, 1.295], [9.561, 1.189, 6.92], [9.124, 6.134, 2.323], [4.64, 2.508, 2.036], [7.014, 0.601, 4.105], [5.66, 7.405, 1.97], [1.141, 3.603, 1.131], [1.522, 5.334, 8.884], [3.899, 5.868, 8.64], [5.432, 0.727, 8.896], [8.819, 1.513, 5.742], [1.377, 2.013, 5.753], [7.828, 9.625, 7.499], [1.36, 6.116, 7.734], [7.144, 9.133, 9.902], [8.867, 0.371, 7.893], [1.393, 0.999, 9.361], [0.209, 3.729, 0.034], [5.909, 1.137, 0.959], [3.824, 9.952, 3.845], [1.79, 1.288, 8.055], [9.119, 0.36, 9.257], [6.455, 1.631, 3.358], [2.382, 6.737, 7.036], [9.367, 2.404, 4.753], [5.204, 3.652, 2.958], [7.377, 9.739, 6.199], [8.2, 4.693, 7.448], [9.152, 9.72, 1.274], [6.193, 6.692, 9.247], [0.434, 8.262, 2.609], [6.065, 1.796, 8.248], [3.184, 1.114, 3.986], [3.97, 2.046, 6.94], [1.214, 2.528, 3.348], [7.43, 4.754, 1.31], [6.381, 3.005, 3.543], [7.233, 3.835, 0.301], [0.3, 4.616, 9.102], [7.222, 2.56, 8.498], [4.697, 8.693, 1.84], [6.502, 7.124, 6.727], [0.518, 3.282, 2.381], [8.729, 3.328, 3.898], [5.116, 9.834, 2.937], [7.194, 8.741, 8.457], [4.61, 9.44, 0.531], [7.345, 3.789, 4.201], [8.418, 7.379, 1.928], [6.908, 4.832, 4.967], [6.566, 7.548, 8.131], [3.538, 10.052, 9.993], [8.676, 4.901, 2.031], [5.281, 2.474, 7.226], [5.795, 3.607, 0.138], [5.962, 3.631, 6.783], [2.591, 3.58, 1.101], [3.687, 6.499, 7.417], [0.116, 0.426, 1.083], [4.045, 0.621, 8.845], [6.383, 9.482, 3.717]], "Si": [[6.189, 8.548, 5.537], [7.809, 5.973, 6.088], [3.159, 8.395, 2.829], [6.949, 7.73, 3.292], [5.669, 5.339, 1.901], [0.457, 6.535, 3.385], [1.977, 7.733, 5.563], [3.128, 2.314, 5.382], [6.966, 7.456, 0.652], [4.146, 4.201, 4.438], [9.854, 6.854, 5.614], [3.917, 9.068, 5.5], [2.782, 6.279, 3.841], [4.969, 6.377, 6.133]]}}, "structure_relaxed_by_dft": {"cubic_cell_side_angstrom": 10.135, "positions_angstrom": {"C": [[5.132, 5.799, 9.391], [9.406, 2.612, 9.992], [9.309, 8.567, 2.077], [3.216, 1.299, 7.894], [0.139, 5.918, 7.15], [5.439, 2.411, 0.709], [2.171, 0.264, 0.163], [3.174, 2.564, 1.916], [8.376, 9.82, 0.081], [2.495, 1.964, 2.993], [9.343, 3.76, 2.682], [10.113, 1.196, 9.921], [5.521, 4.567, 5.645], [1.559, 9.02, 2.26], [2.835, 5.238, 9.41], [0.597, 2.323, 4.609], [3.389, 4.419, 0.268], [4.883, 4.712, 0.267], [5.442, 1.115, 2.334], [8.057, 2.884, 9.712], [7.769, 0.595, 5.303], [7.195, 3.693, 7.559], [0.803, 1.629, 6.996], [5.868, 10.086, 10.114], [9.532, 4.946, 7.944], [1.384, 10.081, 1.327], [9.524, 1.204, 6.92], [9.139, 6.161, 2.355], [4.637, 2.5, 1.999], [7.026, 0.579, 4.042], [5.631, 7.364, 2.001], [1.139, 3.58, 1.1], [1.524, 5.346, 8.893], [3.896, 5.934, 8.726], [5.41, 0.713, 8.889], [8.798, 1.496, 5.706], [1.336, 2.076, 5.778], [7.818, 9.6, 7.474], [1.372, 6.157, 7.752], [7.131, 9.131, 9.907], [8.827, 0.385, 7.879], [1.369, 0.979, 9.364], [0.21, 3.711, 0.023], [5.898, 1.125, 0.93], [3.95, 10.062, 3.858], [1.761, 1.311, 8.059], [9.098, 0.349, 9.256], [6.417, 1.648, 3.345], [2.408, 6.815, 7.1], [9.338, 2.414, 4.718], [5.15, 3.647, 2.934], [7.421, 9.653, 6.135], [8.222, 4.663, 7.42], [9.14, 9.739, 1.311], [6.223, 6.679, 9.304], [0.431, 8.31, 2.673], [6.053, 1.779, 8.232], [3.19, 1.129, 3.965], [3.952, 2.025, 6.929], [1.222, 2.547, 3.344], [7.44, 4.793, 1.315], [6.334, 3.0, 3.545], [7.264, 3.862, 0.302], [0.307, 4.605, 9.072], [7.187, 2.579, 8.509], [4.667, 8.676, 1.827], [6.539, 7.041, 6.797], [0.511, 3.257, 2.348], [8.694, 3.318, 3.845], [5.114, 9.864, 2.858], [7.199, 8.724, 8.459], [4.579, 9.385, 0.506], [7.322, 3.798, 4.177], [8.393, 7.415, 2.045], [6.881, 4.839, 4.942], [6.614, 7.5, 8.182], [3.516, 10.019, 9.981], [8.691, 4.935, 2.023], [5.278, 2.437, 7.195], [5.832, 3.597, 0.11], [5.948, 3.604, 6.744], [2.6, 3.533, 1.061], [3.701, 6.631, 7.538], [0.103, 0.439, 1.104], [4.02, 0.621, 8.846], [6.424, 9.521, 3.548]], "Si": [[6.292, 8.37, 5.511], [7.822, 5.946, 6.079], [3.151, 8.371, 2.87], [6.905, 7.733, 3.349], [5.657, 5.336, 1.928], [0.483, 6.55, 3.388], [2.1, 7.73, 5.539], [3.088, 2.295, 5.388], [6.966, 7.457, 0.704], [4.079, 4.183, 4.424], [9.881, 6.83, 5.599], [4.043, 9.07, 5.419], [2.772, 6.226, 3.798], [4.964, 6.344, 6.261]]}}, "run_times": ["melt and quenches on learned NEPs in LAMMPS, and an anneal on PET-MAD-S 1.6, 6 runs (100 atoms): 5,472 to 5,688 s each on 4 vCPUs (AMD EPYC).", "r²SCAN+rVV10 relaxation in VASP, 5 runs (100 atoms): 320 to 1,696 s each on 16 vCPUs (AMD EPYC).", "a step, with no result, 4 runs: 55 to 59 s each on 16 vCPUs (AMD EPYC, Intel Xeon).", "r²SCAN+rVV10 elastic constants in VASP, 5 runs (100 atoms): 490 to 1,400 s each on 16 vCPUs (AMD EPYC, Intel Xeon).", "HSE06 levels in VASP, 4 runs (100 atoms): 88 to 134 s each on 16 vCPUs (AMD EPYC).", "r²SCAN optical spectrum in VASP, 4 runs (100 atoms): 214 to 356 s each on 16 vCPUs (AMD EPYC, Intel Xeon)."]}